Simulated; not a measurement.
{"formula": "ZnC4N6", "space_group": "Pnma", "property": "core-level binding energy in X-ray photoemission", "of": {"line": "C 1s"}, "method": {"name": "HSE06 without the valence electrons' spin–orbit coupling, with a core electron taken out of one atom in a supercell of 88 atoms, and the valence electrons relaxed (ΔSCF)", "program": "dft", "known_error": "In our tests without moments, this calculation in HSE06 missed 25 measured lines of B to Ti by 0.45 eV on average, mostly on the low side."}, "notes": ["The hole leaves the supercell charged. The DFT code adds 0.67 eV for its periodic images, with the electrons' permittivity of 2.1 to 3.1 that it gives in r²SCAN.", "Counted from the valence band's top, an energy tells as much of that top as of the atom's charge, and a spectrum that is counted from the Fermi level would lie higher.", "The sites of C are numbered as the structure lists them, and a value without a site is the mean over its atoms.", "The energies are the calculation's own, with no measured line to set their scale. In the supercell, the DFT code's search for a lower state of the electrons was off. Satellites, vibrations and surfaces are left out.", "The remaining notes are on the crystal's structure and ground state.", "The gap in r²SCAN+rVV10 is typically 20 to 30% too narrow, by our tests."], "structure": {"cell": {"a": 7.659, "b": 7.6, "c": 11.332}, "sites": [["Zn", "4c", 0.2163, 0.25, 0.1558], ["C", "4c", 0.0643, 0.25, 0.478], ["C", "4c", 0.3627, 0.25, 0.4724], ["C", "8d", 0.2258, 0.1007, 0.7755], ["N", "4c", 0.0042, 0.25, 0.0649], ["N", "4c", 0.1612, 0.25, 0.8039], ["N", "4c", 0.2155, 0.25, 0.5259], ["N", "4c", 0.4188, 0.25, 0.0525], ["N", "8d", 0.2261, 0.0425, 0.2569]], "relaxed_in": "r²SCAN+rVV10", "starting_structure": "a measured one from the Crystallography Open Database"}, "values": {"binding_energy_from_the_valence_band_top_eV": 284.7, "binding_energy_from_the_valence_band_top_by_site_eV": {"C1": 284.7, "C2": 284.68, "C3": 284.71}, "counted_from": "the valence band's top"}, "ground_state": {"method": "r²SCAN+rVV10", "program": "dft", "energy_above_hull_meV_per_atom": 293, "magnetic_order": "none"}, "notes_on_the_results": {"notes": ["The same calculation in plain r²SCAN gives a mean of 285.51 eV. Part of that difference is the core's own, and alike in all of the element's crystals."]}, "run_times": {"this_property": ["HSE06 single point (44 atoms, 8 k-points): 5.1 min on 16 vCPUs (Intel Xeon).", "r²SCAN DFPT permittivity and Born charges with their ground state (44 atoms, 18 k-points, 32-point k-mesh for the field's response in a reduced basis): 4.0 min on 16 vCPUs (AMD EPYC).", "pydefect, image-charge correction: 2 s on 4 vCPUs (Intel Xeon).", "HSE06 ΔSCF core-level binding energy from a ground state and a spin-polarised core-hole run, 3 runs (88 atoms, 4 k-points): 17 to 25 min each on 32 vCPUs, summing to 60 min.", "r²SCAN+rVV10 single point (44 atoms, 8 k-points): 34 s on 4 vCPUs (Intel Xeon).", "r²SCAN single point (44 atoms, 8 k-points): 27 s on 4 vCPUs (Intel Xeon).", "r²SCAN ΔSCF core-level binding energy from a ground state and a spin-polarised core-hole run, 3 runs (88 atoms, 4 k-points): 54 to 92 s each on 16 vCPUs, summing to 3.5 min.", "Together these used 35 vCPU-hours."]}}